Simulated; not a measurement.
{"formula": "ZrO2", "space_group": "P4_2/nmc", "property": "a dopant's or impurity's charge states, levels and formation energy", "of": {"defect": "Ba on Zr's site"}, "series": ["Guests on Zr's site in ZrO2 (P4_2/nmc)", "Ba on Zr's site in different crystals"], "results": {"r²SCAN": {"method": {"name": "r²SCAN supercell at one k-point, searched from several starting structures in PBEsol, corrected for its size, and set against HSE06's band edges, with the energies of the states that are stable or nearly so from a larger supercell of 144 atoms", "program": "VASP 6.6.1 for the supercells and the alignment of the band edges, and our DFT code for the host's permittivities, gap in HSE06 and competing phases, with our own scripts for the search, the relaxations and the size correction", "known_error": "As it's run here, against 16 measured levels of s and p elements on a site (12 in Si or Ge), this method was 0.09 eV off on average, or 7% of the gap (34% at worst), where guessing mid-gap is 31% off. That passed our mark. It gave no value for 2 more. The tests of the method as it's run here weren't blind: the calculation, and our rules for which values count, were refined after results on those cases had been seen, though nothing was fitted to them. Formation energies were checked only for 8 interstitial 3d metals in Si, and were 0.43 eV (16%) from measured ones on average, and mostly too low.", "formation_energies": "They are VASP's, all lowered by 0.09 eV, which is our DFT code's difference from it on single points at a charge of −2, each with its own elements. That is because VASP's PAW files here are lighter."}, "values": {"host_band_gap_in_HSE06_eV": 5.71, "stable_charges": [0, -2], "further_charges_may_be_stable": true, "transition_levels": [{"charges": "0/-2", "above_valence_band_eV": 1.72, "below_conduction_band_eV": 3.99}], "formation_energy_with_fermi_level_at_valence_band_top_eV": {"0": 4.84, "-1": 7.06, "-2": 8.28}, "formation_energy_with_fermi_level_in_mid_gap_eV": 2.57, "growth_for_these_energies": {"favours_the_defect": "most", "chemical_potentials_from_elements_at_0_K_eV": {"Ba": -5.72, "Zr": -8.96}, "in_equilibrium_with": ["O₂ gas at 1000 K and 1 bar", "solid BaZrO₃ from the Materials Project"]}, "capture_of_a_carrier": {"charge_before": 0, "captures": "electron", "zero_phonon_line_eV": 3.49, "relaxation_energy_eV": null, "mean_phonon_energy_meV": null, "huang_rhys_factor": null, "classical_barrier_to_nonradiative_capture_eV": null, "emission_peak_if_radiative_eV": null, "emission_width_at_300_K_eV": null}}, "bader_charges": {"method": "Bader's partition of r²SCAN's density in our DFT code, on VASP's structures and spins, in units of e. They are usually much smaller than formal charges.", "by_the_cell's_charge": {"0": {"guest": 1.55, "atom_that_it_replaces": 2.7, "nearest_neighbours": [{"element": "O", "count": 8, "mean_charge": -1.28, "in_the_perfect_crystal": -1.35}]}, "−2": {"guest": 1.51, "atom_that_it_replaces": 2.7, "nearest_neighbours": [{"element": "O", "count": 8, "mean_charge": -1.37, "in_the_perfect_crystal": -1.35}]}}}, "second_code": {"method": "Our DFT code repeated the stable states in r²SCAN as single points on VASP's structures and spins, with its own PAW files and its own energies of the elements. It then searched each for a lower electronic state, with the spin free and the atoms held. The structures, the band edges, any change in a larger supercell and any hydrogen-like estimate are taken from the first calculation, so those aren't checked.", "levels_above_valence_band": {"(0/−2)": {"VASP_eV": 1.72, "dft_eV": 1.73, "difference_as_percent_of_the_gap": 0.1}}, "formation_energy_from_the_elements_in_mid_gap": {"VASP_eV": 5.91, "dft_eV": 5.82, "difference_as_percent": -1.5}, "search_by_charge": {"0": "It found no state more than 0.05 eV lower.", "−2": "It found no state more than 0.05 eV lower."}}}, "HSE06": {"method": {"name": "HSE06 supercell at one k-point, with the atoms relaxed from where r²SCAN left them after a search in PBEsol, and corrected for its size, with r²SCAN's changes of energy in a larger supercell of 144 atoms", "program": "Our DFT code, after the semilocal runs in VASP 6.6.1, with our own scripts for the search, the relaxations and the size correction", "known_error": "As it's run here, against 18 measured levels of s and p elements on a site (13 in Si or Ge), this method was 0.08 eV off on average, or 9% of the gap (36% at worst), and mostly too high, where guessing mid-gap is 32% off. That passed our mark. The tests of the method as it's run here weren't blind: the calculation, and our rules for which values count, were refined after results on those cases had been seen, though nothing was fitted to them."}, "values": {"host_band_gap_eV": 5.71, "stable_charges": [0, -2], "further_charges_may_be_stable": true, "transition_levels": [{"charges": "0/-2", "above_valence_band_eV": 1.81, "below_conduction_band_eV": 3.89}]}}, "DD-RSH-CAM": {"method": {"name": "DD-RSH-CAM supercell at one k-point, with the atoms relaxed from where r²SCAN left them after a search in PBEsol, and corrected for its size, with r²SCAN's changes of energy in a larger supercell of 144 atoms", "program": "Our DFT code, after the semilocal runs in VASP 6.6.1, with our own scripts for the search, the relaxations and the size correction", "known_error": "As it's run here, against 16 measured levels of s and p elements on a site (13 in Si or Ge), this method was 0.10 eV off on average, or 10% of the gap (42% at worst), and mostly too high, where guessing mid-gap is 31% off. That passed our mark. It gave no value for 2 more. The tests of the method as it's run here weren't blind: the calculation, and our rules for which values count, were refined after results on those cases had been seen, though nothing was fitted to them."}, "values": {"host_band_gap_eV": 6.64, "stable_charges": [0, -2], "further_charges_may_be_stable": true, "transition_levels": [{"charges": "0/-2", "below_conduction_band_eV": 4.19}]}}}, "formation_energy_from_the_elements_in_mid_gap": {"about": "The guest comes from its element at 0 K, and any atom that it replaces returns to its own, so no compound limits their chemical potentials. The Fermi level is in the middle of HSE06's gap, and each method has its own lowest charge there. The elements have r²SCAN's structures and magnetic orders in each method, but for weak moments and moves worth under 0.05 eV, and any change that r²SCAN found in a larger supercell is added in each. Unless it's noted otherwise, the r²SCAN and rev-vdW-DF2 values are VASP's, shifted by our DFT code's difference from it on single points in r²SCAN. The HSE06 value comes from the same code and supercells as its levels, with no dispersion forces. The rev-vdW-DF2 value comes from single points in VASP on r²SCAN's structures and spins, at each charge within 0.5 eV of the lowest in r²SCAN. HSE06's and rev-vdW-DF2's formation energies haven't been checked against measurements. HSE06's value rests on elemental Zr, and a hybrid is poorly suited to a metal with partly filled d bands.", "r²SCAN": {"program": "VASP, shifted towards our DFT code", "charge": -2, "energy_eV": 5.82}, "HSE06": {"program": "our DFT code", "charge": -2, "energy_eV": 5.73, "by_charge_with_fermi_level_at_valence_band_top_eV": {"0": 7.81, "−2": 11.44}}, "rev-vdW-DF2": {"program": "VASP, shifted towards our DFT code", "charge": -2, "energy_eV": 5.19}, "agreement": {"on_the_sign": "they agree", "spread_eV": 0.63, "spread_as_percent_of_the_mean_size": 11}}, "explaining_quantities": {"about": "These are for the first supercell, and the charges that came out stable, except those whose energy is only an estimate. Each functional relaxes from the last one's structure, and stops once it's predicted to gain under 8 meV more (16 in r²SCAN, after its first step), so distances may be a few hundredths of an Å off its own minimum, or still the last one's. One k-point can split bonds that should be equal, by as much as 6% for a soft centre in a narrow gap, and so a splitting of that size doesn't show a real distortion. A guest's move off its site may be false too. Orbitals are Kohn–Sham ones at the supercell's one k-point, which misses the band edges, and count from that functional's own valence-band top with no correction for the cell's charge, so they aren't transition levels. The nearest atoms needn't all be bonded.", "host_band_edges_on_r²SCAN's_structure_with_the_mean_potentials_aligned": {"r²SCAN": {"valence_band_top_eV": 0.0, "conduction_band_bottom_eV": 4.59}, "HSE06": {"valence_band_top_eV": -0.72, "conduction_band_bottom_eV": 4.99}}, "host_static_permittivity_in_r²SCAN_principal_values": [18.0, 76.2, 76.2], "r²SCAN": {"moments_and_shares": "within VASP's atomic spheres", "nearest_atoms_of_the_replaced_atom_Å": {"O": [2.08, 2.08, 2.08, 2.08, 2.39, 2.39, 2.39, 2.39]}, "by_charge": {"0": {"nearest_atoms_Å": {"O": [2.46, 2.51, 2.51, 2.51, 2.57, 2.57, 2.69, 2.7]}, "guest_off_its_site_Å": 0.26, "largest_move_of_a_host_atom_Å": 1.23, "the_cell's_moment_μB": 0, "highest_filled_orbital": {"eV": 0.06, "percent_on_the_guest": 2}, "lowest_empty_orbital": {"eV": 3.98, "percent_on_the_guest": 3}}, "-2": {"no_atom_moved_in_this_functional": true, "nearest_atoms_Å": {"O": [2.46, 2.46, 2.46, 2.56, 2.56, 2.56, 2.57]}, "guest_off_its_site_Å": 0.01, "largest_move_of_a_host_atom_Å": 0.4, "the_cell's_moment_μB": 0, "highest_filled_orbital": {"eV": 0.03, "percent_on_the_guest": 3}, "lowest_empty_orbital": {"eV": 4.7, "percent_on_the_guest": 0}}}}, "HSE06": {"moments_and_shares": "Hirshfeld's and Voronoi's, in our DFT code", "nearest_atoms_of_the_replaced_atom_Å": {"O": [2.07, 2.07, 2.07, 2.07, 2.4, 2.4, 2.4, 2.4]}, "by_charge": {"0": {"nearest_atoms_Å": {"O": [2.52, 2.52, 2.53, 2.56, 2.57, 2.68, 2.74]}, "guest_off_its_site_Å": 0.24, "largest_move_of_a_host_atom_Å": 1.26, "the_cell's_moment_μB": 0, "highest_filled_orbital": {"eV": 0.03, "percent_on_the_guest": 1}, "lowest_empty_orbital": {"eV": 5.66, "percent_on_the_guest": 5}}, "-2": {"nearest_atoms_Å": {"O": [2.46, 2.47, 2.47, 2.47, 2.56, 2.57, 2.57, 2.57]}, "guest_off_its_site_Å": 0.01, "largest_move_of_a_host_atom_Å": 0.42, "the_cell's_moment_μB": 0, "highest_filled_orbital": {"eV": -0.01, "percent_on_the_guest": 3}, "lowest_empty_orbital": {"eV": 5.83, "percent_on_the_guest": 1}}}}, "DD-RSH-CAM": {"moments_and_shares": "Hirshfeld's and Voronoi's, in our DFT code", "nearest_atoms_of_the_replaced_atom_Å": {"O": [2.06, 2.06, 2.06, 2.06, 2.41, 2.41, 2.41, 2.41]}, "by_charge": {"0": {"nearest_atoms_Å": {"O": [2.46, 2.51, 2.51, 2.53, 2.58, 2.59, 2.68, 2.78]}, "guest_off_its_site_Å": 0.22, "largest_move_of_a_host_atom_Å": 1.27, "the_cell's_moment_μB": 0, "highest_filled_orbital": {"eV": 0.01, "percent_on_the_guest": 2}, "lowest_empty_orbital": {"eV": 6.63, "percent_on_the_guest": 6}}, "-2": {"nearest_atoms_Å": {"O": [2.47, 2.46, 2.47, 2.47, 2.57, 2.57, 2.57, 2.58]}, "guest_off_its_site_Å": 0.01, "largest_move_of_a_host_atom_Å": 0.42, "the_cell's_moment_μB": 0, "highest_filled_orbital": {"eV": -0.02, "percent_on_the_guest": 3}, "lowest_empty_orbital": {"eV": 6.74, "percent_on_the_guest": 1}}}}}, "structure": {"host": {"relaxed_in": "r²SCAN", "relaxed_by": "our DFT code", "origin_choice": 2, "cell": {"a": 3.601, "c": 5.227}, "sites": [["Zr", "2a", 0.75, 0.25, 0.75], ["O", "4d", 0.25, 0.25, 0.0532]], "starting_structure": "a calculated one from the Materials Project"}, "defect_in_r²SCAN": {"supercell_vectors_Å": [[3.601, 7.202, -5.227], [3.601, 7.202, 5.227], [7.202, -3.601, -5.227]], "the_16_nearest_atoms_from_the_guest_by_charge_Å": {"0": [["O", 2.05, -0.14, -1.36], ["O", -2.07, -0.24, -1.39], ["O", 0.03, -2.24, 1.14], ["O", -2.02, -0.19, 1.48], ["O", 2.03, -0.27, 1.55], ["O", 0.01, 1.81, -1.82], ["O", -0.07, -2.11, -1.66], ["O", 0.97, 2.33, 0.96], ["O", -0.09, 1.4, 3.27], ["Zr", 1.87, 1.47, 2.69], ["Zr", 3.6, -0.24, -0.07], ["Zr", -0.05, 3.59, -0.44], ["Zr", -3.62, -0.1, -0.07], ["Zr", -2.01, 1.56, 2.59], ["Zr", -1.66, -2.03, 2.5], ["Zr", 1.86, 1.59, -2.78]], "-2": [["O", -2.09, -0.02, -1.28], ["O", 0.0, -2.11, 1.26], ["O", -0.03, 2.11, 1.27], ["O", 2.1, 0.04, -1.28], ["O", -0.01, 1.97, -1.64], ["O", 0.01, -1.97, -1.64], ["O", 1.97, 0.0, 1.64], ["O", -1.98, -0.01, 1.64], ["Zr", 3.61, -0.07, 0.06], ["Zr", -3.61, 0.02, 0.06], ["Zr", 0.0, 3.61, -0.1], ["Zr", 0.01, -3.62, -0.1], ["Zr", -1.82, 1.71, -2.66], ["Zr", 1.7, 1.81, 2.68], ["Zr", -1.71, -1.82, 2.68], ["Zr", 1.81, -1.75, -2.67]]}}}, "notes": {"on all the methods": ["Charges from 0 to −2 were calculated, in a supercell of 60 atoms whose images lie 9.6 Å apart. There, at one mean-value k-point, away from Γ, VASP relaxed 43 defect structures with PBEsol, and then, with r²SCAN, the best at each charge that the defect held. A relaxation stops, often at its first step in the second functional, once it is predicted to gain under 4 meV more in the first or 8 meV in the second (16 after its first step), and that gain is counted. One that runs out of steps may have up to 50 meV left. The size correction (after Kumagai and Oba) uses a static permittivity of 18 to 76 by axis. Of the structures in PBEsol, 28 began from random distortions, at charges of 0, −1 and −2, and two of these came to no usable end. Where PBEsol left other forms near the best there, the lowest few were relaxed in r²SCAN too. That stage, with its finds carried to nearby charges, lowered the first supercell's own state by 0.10 eV at 0.", "At a charge of 0 at least one starting structure didn't settle, or moved atoms too far out for this cell, and is left out. No run was made at a positive charge, since the search stops where PBEsol shows no level of the defect's own for more holes, so such a state isn't ruled out.", "This Ba has no valence electron left to give once the defect's charge is −2, so at 0 the further holes are on the host's atoms.", "Only the nearest neighbours are listed, so longer bonds may be left out.", "Every value leaves out spin–orbit coupling, which in r²SCAN hardly changes the host's gap.", "The host was relaxed with its symmetry kept. On a coarser k-mesh that both codes took, VASP's gap with the supercell's PAW files differs from our DFT code's in HSE06 by +0.002 eV (+0.0%), and in DD-RSH-CAM by +0.007 eV (+0.1%).", "DD-RSH-CAM's share of exact exchange comes from the electronic permittivity in r²SCAN, and wasn't made self-consistent. Fitted to the screening in the random-phase approximation on r²SCAN's bands, its inverse range is 1.49 Å⁻¹.", "The search can still miss a lower structure. In 91 settled defects of a random sample, twelve further random starting structures at each charge that they held lowered the least energy at some Fermi level by over 0.1 eV in 11, in r²SCAN's first supercell. The median of those falls was 0.4 eV (17% of the gap), and the largest 1.9 eV. Counting unstable charges too, 27 of 424 states fell by over 0.1 eV. This record's values include no such further random structures.", "At a charge of 0, the stage with random starts replaced the search's earlier state, for a gain of under 0.5 eV. That earlier state didn't go on to any larger supercell or hybrid, where it could be the lower. ", "To scale any error here, 0.1 eV is 1.8% of this crystal's gap in HSE06. The tests and other runs of ours that the methods' notes cite mostly used earlier builds of the programs."], "on r²SCAN": ["Aligned by the mean electrostatic potential, HSE06's valence-band top lies 0.72 eV below r²SCAN's, and its conduction-band bottom 0.40 eV above r²SCAN's, whose gap is 4.59 eV with the supercell's settings. Unless it is said below, a deep level stays put while those edges move, so its depth changes by that edge's shift.", "With r²SCAN, VASP also relaxed the states that are stable or nearly so in a larger supercell, of 144 atoms whose images lie 12.7 Å apart, and corrected them likewise. That changed their energies by −0.17 eV at 0, −0.05 eV at −1, −0.03 eV at −1 with the hole trapped and 0.00 eV at −2. The results include those changes, while the structures and the relaxation that follows a capture are the first cell's. Any other charge takes the change of the nearest one that was repeated without a trapped carrier. Counting from the valence-band top, the first cell alone gave (0/−2) at 1.64 eV.", "The level (0/−2) takes more than one electron at once (negative U), and there the charge −1 lies 0.50 eV higher.", "At a charge of 0, it has 8 O at 2.46 to 2.70 Å, where Zr had 8 O at 2.07 to 2.40 Å, and lies 0.3 Å off the site, and one O atom has moved 1.2 Å away from the defect's site, and two O have formed a bond of 1.49 Å.", "At a charge of 0 the defect can capture an electron from the conduction-band bottom, which frees 3.49 eV. The atoms then move, by 4.4 amu^½ Å in mass-weighted distance. Any error in HSE06's gap passes into these energies. This capture is at the level (0/−1), 2.22 eV above the valence-band top and 3.49 eV below the conduction-band bottom. That isn't among the levels above, since the state at a charge of −1 misses being stable by 0.50 eV where it comes nearest. In that state, with one unpaired electron and 83% of the atoms' spin on two O, it has 8 O at 2.46 to 2.61 Å, where Zr had 8 O at 2.07 to 2.40 Å, and one O atom has moved 0.8 Å away from the defect's site. With the atoms held, the captured electron's level lies near its band as the supercell's own run has that, which needn't be at the edge from which these energies count. So it may be mixed with that band's states, which would weaken the forces, and the relaxation energy, the phonons' energy, the Huang–Rhys factor, the barrier and any emission aren't settled. In our tests of an earlier version of this method in GaN, emission peaks were 0.15 to 0.9 eV too low, or 4 to 26% of its gap.", "O₂ is taken as no richer than at 1000 K and 1 bar, and all else is at 0 K. With the Fermi level less than 1.57 eV below the conduction-band bottom its energy is below zero, so it would form until it had pushed the Fermi level back.", "HSE06 often makes so wide a gap too narrow, by a few tenths of an eV or, in the widest, by over 2 eV, so levels may lie further from one edge or both than is given, and one just inside the true gap may be missed. The edges' error also passes into the formation energies of charged states, and of those with a shallow or localised carrier.", "The chemical potentials rest on energies at 0 K in r²SCAN, by our DFT code, of the elements, the host and any competing phases, each relaxed within its symmetry and searched for lower magnetic states in small cells. Those phases were picked from lists of known and predicted crystals by earlier calculations and learned potentials' estimates, so one may have been missed. Unmeasured cells that seem to be only the host with a little of the guest weren't counted.", "Between the charges 0 and −2 this Ba's Bader charge changes by only 0.04 e, so the carriers that make that difference probably lie mostly on the host's atoms."], "on HSE06": ["Our DFT code then relaxed the perfect cell and four of the defect's structures in HSE06, on the same lattice. The perfect cell's atoms moved by up to 0.02 Å, which gained 0.02 eV, and the defect's structures were given the same moves beforehand. The valence-band top and the gap of 5.71 eV are HSE06's by our DFT code for the crystal's own cell, whose atoms were relaxed likewise, but on a k-mesh and with its symmetry kept. That hardly changed the gap.", "At each structure's end our DFT code searched for a lower electronic state, with the net spin free. The atoms were held in that search, so it can miss a state that is lower only once they have moved. For the states that count it found none more than 0.03 eV lower.", "With r²SCAN, VASP also relaxed the states that are stable or nearly so in a larger supercell, of 144 atoms whose images lie 12.7 Å apart, and corrected them likewise. That changed their energies by −0.17 eV at 0, −0.05 eV at −1 and 0.00 eV at −2. HSE06 wasn't run in that cell, and its energies at those charges are given the same changes. Any other charge takes the change of the nearest one that was repeated without a trapped carrier. Where its own hole is spread and not trapped, that state takes the change of the one without it.", "As the Fermi level rises through the gap, the defect's charge goes from 0 to −2. (0/−2) lies 1.81 eV above the valence-band top and 3.89 eV below the conduction-band bottom. It takes more than one electron at once (negative U), and there the charge −1 lies 0.67 eV higher. No positive state was found to be stable in the gap.", "Counting from the valence-band top, the study from r²SCAN's energies, in the same gap, has (0/−2) at 1.72 eV.", "At a charge of −2, it has 8 O at 2.46 to 2.57 Å, where Zr had 8 O at 2.07 to 2.41 Å.", "The defect's own relaxation in HSE06 gained 0.08 eV at 0, 0.03 eV at −1 and 0.02 eV at −2.", "HSE06 often makes so wide a gap too narrow, by a few tenths of an eV or, in the widest, by over 2 eV, so levels may lie further from one edge or both than is given, and one just inside the true gap may be missed."], "on DD-RSH-CAM": ["Our DFT code then relaxed the perfect cell and four of the defect's structures in DD-RSH-CAM, on the same lattice. The perfect cell's atoms moved by up to 0.03 Å, which gained 0.08 eV, and the defect's structures were given the same moves beforehand. The valence-band top and the gap of 6.64 eV are DD-RSH-CAM's by our DFT code for the crystal's own cell, whose atoms were relaxed likewise, but on a k-mesh and with its symmetry kept. That widened the gap by 0.03 eV. DD-RSH-CAM's share of exact exchange falls from 100% at short range to 20% at long range, which is the inverse of the crystal's electronic permittivity, and is half way between at 0.3 Å. Where a band edge is made of d levels whose shell isn't full, DD-RSH-CAM's gap can be far too wide: by 1 to 3 eV in the monoxides from MnO to NiO (Liu et al., 2020, J. Phys.: Condens. Matter 32, 015502). In our tests it is 0.7 eV too wide in TiO₂, whose shell is empty, and in LiCoO₂, whose cobalt has no moment, it is 6.5 eV where HSE06 gives 4.2.", "At each structure's end our DFT code searched for a lower electronic state, with the net spin free. The atoms were held in that search, so it can miss a state that is lower only once they have moved. For the states that count it found none more than 0.03 eV lower.", "With r²SCAN, VASP also relaxed the states that are stable or nearly so in a larger supercell, of 144 atoms whose images lie 12.7 Å apart, and corrected them likewise. That changed their energies by −0.17 eV at 0, −0.05 eV at −1 and 0.00 eV at −2. DD-RSH-CAM wasn't run in that cell, and its energies at those charges are given the same changes. Any other charge takes the change of the nearest one that was repeated without a trapped carrier. Where its own hole is spread and not trapped, that state takes the change of the one without it.", "It takes more than one electron at once (negative U), and there the charge −1 lies 0.59 eV higher. No positive state was found to be stable in the gap.", "Counting from the valence-band top, the study from r²SCAN's energies, in HSE06's gap of 5.7 eV, has (0/−2) at 1.72 eV. That puts (0/−2) 3.99 eV below HSE06's conduction-band bottom.", "At a charge of −2, it has 8 O at 2.46 to 2.58 Å, where Zr had 8 O at 2.06 to 2.42 Å. At a charge of 0, it has 8 O at 2.46 to 2.78 Å, where Zr had 8 O at 2.06 to 2.42 Å, and one O atom has moved 1.3 Å away from the defect's site, and two O have formed a bond of 1.43 Å.", "The defect's own relaxation in DD-RSH-CAM gained 0.17 eV at 0, 0.08 eV at −1 and 0.05 eV at −2."]}, "run_times": ["HSE06 single point, with a search for lower states, in our DFT code (60 atoms): 186 s on 8 vCPUs (AMD EPYC).", "HSE06 relaxation, with a search for lower states, in our DFT code, 5 runs (60 atoms): 112 to 711 s each on 8 vCPUs (AMD EPYC, Intel Xeon).", "HSE06 band edges of the host in our DFT code (6 atoms): 7 s on 16 vCPUs (AMD EPYC).", "HSE06 relaxation of the host's own cell in our DFT code (6 atoms): 18 s on 8 vCPUs (AMD EPYC).", "HSE06 band edges of the host in our DFT code (6 atoms): 16 s on 8 vCPUs (AMD EPYC).", "DD-RSH-CAM single point, with a search for lower states, in our DFT code (60 atoms): 276 s on 8 vCPUs (AMD EPYC).", "DD-RSH-CAM relaxation, with a search for lower states, in our DFT code, 5 runs (60 atoms): 160 to 1,800 s each on 8 vCPUs (AMD EPYC, Intel Xeon).", "DD-RSH-CAM band edges of the host in our DFT code (6 atoms): 8 s on 16 vCPUs (AMD EPYC).", "DD-RSH-CAM relaxation of the host's own cell in our DFT code (6 atoms): 31 s on 8 vCPUs (Intel Xeon).", "DD-RSH-CAM band edges of the host in our DFT code (6 atoms): 13 s on 8 vCPUs (AMD EPYC).", "HSE06 single point of a reference in our DFT code, 2 runs (1 to 2 atoms): 19 to 41 s each on 8 vCPUs (AMD EPYC).", "r²SCAN single point, with a search for lower states, in our DFT code, 3 runs (60 atoms): 41 to 47 s each on 8 vCPUs (AMD EPYC, Intel Xeon).", "r²SCAN single point of a reference in our DFT code, 2 runs (1 to 2 atoms): 2 to 8 s each on 8 vCPUs (AMD EPYC)."]}